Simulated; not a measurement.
{"formula": "RbHBrF", "space_group": "Cm", "property": "refractive index and optical absorption", "method": {"name": "r²SCAN+rVV10 by independent particles, moved to HSE06's gap, without excitons, local fields, phonons or spin–orbit coupling", "program": "dft", "known_error": "In our tests on 54 crystals with direct gaps over 1.2 eV, it missed the refractive index measured below the gap by 3% on average, while Abbe numbers were about a quarter too high, and absorption near the edge was often only half the measured."}, "notes": ["The onsets rest on HSE06's gap, which is too narrow in such halides, and leave out excitons, which lower a real edge and so take back part of that error. In our tests on five, that gap lay from 1.5 eV under the measured edge of absorption to 0.3 above it.", "The remaining notes are on the crystal's structure and ground state.", "The gap of a halide in r²SCAN+rVV10 is typically 25 to 35% too narrow, by our tests."], "caution": "Some of these results are doubtful; see the notes after them.", "values": {"refractive_index_at_long_wavelengths": 1.58, "electronic_permittivity": 2.48, "refractive_index_at_589_nm": 1.59, "refractive_index_at_589_nm_by_polarisation": {"at 37° from c": 1.56, "along b": 1.57, "at 38° from a": 1.65}, "birefringence_at_long_wavelengths": 0.094, "birefringence_at_589_nm": 0.099, "abbe_number": 46, "onset_of_direct_absorption_at_1_per_μm_eV": 6.0, "onset_above_band_gap_eV": 0.11, "onset_of_direct_absorption_at_10_per_μm_eV": 6.82, "direct_absorption_at_589_nm_per_μm": 0, "efficiency_of_an_ideal_solar_cell_0.5_μm_thick_by_direct_absorption_percent": 0.0}, "structure": {"cell": {"a": 7.741, "b": 5.161, "c": 4.591, "beta": 90.57}, "sites": [["Rb", "2a", 0, 0, 0], ["H", "2a", 0.4349, 0, 0.2901], ["Br", "2a", 0.6491, 0, 0.5384], ["F", "2a", 0.3497, 0, 0.1315]], "relaxed_in": "r²SCAN+rVV10", "starting_structure": "a calculated one from the Alexandria database"}, "ground_state": {"method": "r²SCAN+rVV10", "program": "dft", "energy_above_hull_meV_per_atom": 1, "magnetic_order": "none"}, "notes_on_the_results": {"notes": ["Every transition is moved up by 0.69 eV, which makes the least direct gap 5.89 eV, as in HSE06. That is also its band gap.", "The transition across r²SCAN+rVV10's least direct gap, at Γ, is allowed: its Kane energy 2|p|²/m is 1.70 eV, as a mean over polarisations. Another strong transition lies only 0.14 eV higher, and isn't counted.", "Some polarisation reaches 1 per μm at 5.91 eV, and at 6.30 eV all of them do, a spread of 0.40 eV. The first polarisation lies at 41° from c and the last at 42° from c, 83° apart.", "Up to 13 eV, the mean ε₂, smoothed by 0.1 eV, has peaks of 3.3 at 8.6 eV and 3.4 at 9.1 eV.", "Spin–orbit coupling, which is left out, narrows the least direct gap by 0.12 eV, and may move the onsets by as much."]}, "run_times": {"this_property": ["HSE06 single point (4 atoms, 4×4×4 k-mesh): 4 s on 16 vCPUs (Intel Xeon).", "r²SCAN+rVV10 single point with independent-particle optics (4 atoms, 180 k-points, 45-point k-mesh for the optics, 30 bands, k·p interpolation between the k-points): 14 s on 4 vCPUs (Intel Xeon).", "r²SCAN+rVV10 single point with independent-particle optics (4 atoms, 180 k-points, 1 k-point for the optics, 11 empty bands): 13 s on 4 vCPUs (Intel Xeon).", "Together these used 2.9 vCPU-minutes."]}}